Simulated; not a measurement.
{"formula": "KAuSe2", "space_group": "P4/mbm", "property": "orbital make-up of the electronic states", "method": {"name": "r²SCAN+rVV10, with Löwdin's projections of the states", "program": "our DFT code", "known_error": "In our tests on 61 crystals, our DFT code and VASP agreed within 0.05 eV on a centre and 1 point on a share nine times in ten, but another choice of orbitals often changes a share by 10 to 60% of itself, and typically moves a centre by 0.1 eV, or by 0.3 for an early metal's d and 0.7 for a metal's p."}, "notes": ["Our DFT code projects the states on free atoms' orbitals, made orthogonal by Löwdin's method, and our own script averages over energy, so counts and shares are approximate.", "A shell's centre is the mean energy of the middle 80% of its filled states, over all its element's atoms, and its marks are the means around their 10% and 90% points. Its count includes its share of the bonds, so a formally empty shell has one too.", "Energies are from the valence-band top, and states are counted down to −12 eV, or −17 for K 3p and Se 4p. A shell may have gaps between its marks, so its centre is a mean and needn't be a level. Weight in a distant band can pull a mark far out, and the centre too.", "The shares of the highest filled and the lowest empty state are means over any states that are degenerate with them. Those within 0.3 eV can differ, since a flatter band nearby can outweigh that state.", "The rest of the states lies in shells that aren't named, such as most elements' outer s, or in no orbital, as between the atoms. Most metals' empty p shells aren't projected on, so their neighbours' counts and shares take in part of that weight.", "These states are calculated without spin–orbit coupling, which would split Au 5d and Se 4p."], "caution": "The crystal's structure or ground state is in some doubt; see the notes after the results.", "structure": {"cell": {"a": 7.643, "c": 3.679}, "sites": [["K", "2a", 0, 0, 0], ["Au", "2d", 0, 0.5, 0], ["Se", "4h", 0.155, 0.655, 0.5]], "relaxed_in": "r²SCAN+rVV10", "starting_structure": "a measured one from the Crystallography Open Database"}, "values": {"filled_shells": {"K 3p": {"electrons_per_atom": 6.0, "centre_eV": -13.48, "lower_mark_eV": -13.7, "upper_mark_eV": -13.1}, "Au 5d": {"electrons_per_atom": 9.2, "centre_eV": -4.38, "lower_mark_eV": -5.8, "upper_mark_eV": -2.5}, "Se 4p": {"electrons_per_atom": 4.7, "centre_eV": -2.17, "lower_mark_eV": -5.4, "upper_mark_eV": -0.5}}, "shares_within_0.3_eV_of_the_valence_band_top_percent": {"Se 4p": 88, "Au 5d": 10, "the rest": 2}, "shares_within_0.3_eV_of_the_conduction_band_bottom_percent": {"Se 4p": 69, "Au 5d": 21, "the rest": 10}, "shares_of_the_highest_filled_state_percent": {"Se 4p": 85, "Au 5d": 13, "the rest": 2}, "shares_of_the_lowest_empty_state_percent": {"Se 4p": 68, "Au 5d": 20, "the rest": 12}}, "ground_state": {"method": "r²SCAN+rVV10", "program": "our DFT code", "energy_above_hull_meV_per_atom": 0, "magnetic_order": "none"}, "notes_on_the_results": {"notes": ["The highest energy at which K 3p holds most of the states is −13.13 eV, with no empty range between that and the next filled states.", "The remaining notes are on the crystal's structure and ground state.", "Learned potentials relaxed some other structures of this formula and put them higher, and DFT didn't calculate them, so one may still be lower.", "At its size, the gap in r²SCAN+rVV10 is typically 20 to 40% too narrow, by our tests, and can be under half the real one."]}, "run_times": {"this_property": ["Our DFT code, r²SCAN+rVV10 single point with density of states (8 atoms, 128 k-points, 960-point k-mesh for the density of states): 12 s on 16 vCPUs (AMD EPYC)."]}}